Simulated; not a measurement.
{"formula": "C30H32N2", "space_group": "P-1", "property": "band gap under pressure", "method": {"name": "r²SCAN+rVV10, from cells of slightly less and more volume with the shape and atoms relaxed, at 0 K", "program": "dft", "known_error": "In our tests of r²SCAN on nine mostly stiff crystals without moments, the gap's dE/d ln V was on average 1.0 eV from the measured one and its dE/dP 7 meV per GPa, though a soft crystal's error per GPa can be many times that."}, "notes": ["Its molecules, chains or layers are only weakly bound to one another, so the modulus, and any slope per GPa, is rough.", "The remaining notes are on the crystal's structure and ground state.", "In a crystal of molecules, the gap in r²SCAN+rVV10 was typically 35 to 45% narrower than by G₀W₀ in our tests."], "structure": {"cell": {"a": 6.076, "b": 9.011, "c": 10.992, "alpha": 75.81, "beta": 83.87, "gamma": 76.91}, "sites": [["C", "2i", -0.0163, 0.3981, 0.2652], ["C", "2i", 0.1119, 0.6132, 0.309], ["C", "2i", 0.0969, 0.3387, 0.6314], ["C", "2i", 0.1521, 0.4824, 0.2573], ["C", "2i", 0.1449, 0.1988, 0.5737], ["C", "2i", 0.2254, 0.555, 0.6749], ["C", "2i", 0.2224, 0.113, 0.0605], ["C", "2i", 0.2479, 0.2538, 0.9793], ["C", "2i", 0.2651, 0.4239, 0.6241], ["C", "2i", 0.248, 0.9966, 0.7557], ["C", "2i", 0.3804, 0.0347, 0.1492], ["C", "2i", 0.4338, 0.3157, -0.0125], ["C", "2i", 0.4257, 0.9658, 0.5551], ["C", "2i", 0.4068, 0.7629, 0.924], ["C", "2i", 0.4313, 0.9045, 0.8427], ["H", "2i", -0.0109, 0.1533, 0.5782], ["H", "2i", 0.0173, 0.2963, 0.2249], ["H", "2i", 0.0785, 0.0635, 0.0538], ["H", "2i", 0.1242, 0.3151, 0.9101], ["H", "2i", 0.1434, 0.0871, 0.8004], ["H", "2i", 0.1352, 0.9205, 0.7455], ["H", "2i", 0.1931, 0.2364, 0.4744], ["H", "2i", 0.2439, 0.6788, 0.3024], ["H", "2i", 0.3137, 0.446, 0.2098], ["H", "2i", 0.357, 0.621, 0.6674], ["H", "2i", 0.261, 0.7141, 0.9186], ["H", "2i", 0.2928, 0.9241, 0.5195], ["H", "2i", 0.3621, 0.9243, 0.2121], ["H", "2i", 0.4277, 0.3864, 0.5775], ["H", "2i", 0.454, 0.4258, 0.925], ["H", "2i", 0.4729, 0.1362, 0.3845], ["N", "2i", 0.3295, 0.0767, 0.6332]], "relaxed_in": "r²SCAN+rVV10", "starting_structure": "a measured one from the Crystallography Open Database"}, "values": {"gap_slope_with_pressure_meV_per_GPa": -132, "gap_slope_with_log_volume_eV": 1.4, "least_direct_gap_slope_with_log_volume_eV": 1.36, "hydrostatic_bulk_modulus_GPa": 10.7}, "ground_state": {"method": "r²SCAN+rVV10", "program": "dft", "energy_above_hull_meV_per_atom": 151, "band_gap_eV": 3.7, "magnetic_order": "none"}, "notes_on_the_results": {"notes": ["With 2% less and more volume (steps of 0.02 in ln V), and the shape and atoms relaxed, the pressure changes by +0.23 and −0.19 GPa, which is a bulk modulus of 10.7 GPa. Each 1% of volume changes a by 0.56%, b by 0.25% and c by 0.06%, and the angles too.", "The r²SCAN+rVV10 gap changes by −28 meV when squeezed and by +28 meV when stretched, so dE/d ln V is 1.40 eV and dE/dP is −131.6 meV per GPa.", "The least direct gap changes by −27 meV when squeezed and by +28 meV when stretched, so its dE/d ln V is 1.36 eV and its dE/dP is −128.0 meV per GPa.", "The remaining notes are on the crystal's structure and ground state.", "Its volume ends 7% smaller than in the measured structure from which it began. The calculation leaves out thermal and zero-point expansion."]}, "run_times": {"this_property": ["r²SCAN+rVV10 relaxation in a fixed cell, 11 runs (64 atoms, 72 k-points): from 17 s (4 steps) to 2.2 min (8 steps) on 16 vCPUs, summing to 14 min.", "r²SCAN+rVV10 single point with band energies, 3 runs (64 atoms, 24 k-points, bands at 39 k-points): 22 to 40 s each on 16 vCPUs (Intel Xeon), summing to 89 s.", "Together these used 4.1 vCPU-hours."]}}